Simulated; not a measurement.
{"material": "amorphous SiO₂/largely crystalline HfO₂ with an oxide layer of 75% Tb and 25% Ca", "family": "dipole layers between amorphous silica and largely crystalline hafnia", "design": {"dopant": "Tb", "codopant": "Ca", "share": 25}, "added_cations_1e14_per_cm2": {"Ca": 1.81, "Tb": 5.44}, "method": "Learned potentials made this structure. NEP89 quenched the two films, and PET-MAD relaxed them, and then, with every mass set to 25 u, melted the middle of the stack at 5000 K, held it at 3200 K for 4.5 ps, cooled it to 1400 K in 9 ps and then to 100 K, and relaxed it. r²SCAN in our DFT code at 500 eV (PAW, Γ point, dipole correction) then relaxed it for up to 12 steps, towards 0.12 eV/Å. Atoms tagged 0 stayed where the potentials put them, and those tagged 2 moved as one body. The undoped stacks' and crystalline oxides' values were calculated beforehand in our DFT code, with the same PAW files. A threshold shift is the vacuum step of a blank, which is the same stack with a layer of HfO₂, less this stack's. The learned potential is poor for open 4f shells, so it melted Y in place of Tb, and only the DFT relaxation tells the two apart. There Tb is trivalent, with its 4f electrons held in the core, so their levels are left out of the gap.", "check_against_measurements": "This method missed its check: for six elements, differences between mean shifts were 0.32 V off, where 0.25 was allowed and predicting no change gives 0.44. That supports a large change's direction, and not its size. The other quantities are unchecked. No measured shift was compared for Ca. No measured shift was compared for Tb.", "limits": "There is no silicon channel, gate metal or fixed charge, and the layer was put at the interface by hand. The potentials have no explicit long-range electrostatics. PET-MAD's energies favour large dipoles more than r²SCAN's do, so it probably exaggerates differences between layers. The slab's free faces can set its gap. The melt's height is fixed by an assumed volume for each oxide, which the added thickness mostly repeats.", "note": "This is one small glass. Its step scatters from glass to glass by 0.6 to 1.2 V, depending on the layer, so only the mean of many is a prediction. A state's shares are as our DFT code divides it among the atoms, and another division would give other shares.", "caution": "Some of these results are doubtful; see the notes after them.", "zero_of_the_shifts": "The blank only adds HfO₂ to HfO₂, which should shift nothing, yet its vacuum step lies 0.26 ± 0.05 V from that of the stack with no layer, for an unknown cause. So the zero of these shifts is unsure by about that much, and those from the blank were mostly more negative than the measured ones.", "threshold_shift_of_all_cells_V": {"mean": -0.544, "standard_error": 0.074, "cells": 127, "mean_from_the_stack_with_no_layer": -0.282}, "r2SCAN": {"vacuum_step_hafnia_less_silica_eV": -1.465, "slab_gap_eV": 3.839, "highest_filled_state_shares": {"Si": 0.03, "O": 0.94, "Hf": 0.01, "Tb": 0.02, "Ca": 0.0}, "lowest_empty_state_shares": {"Si": 0.01, "O": 0.39, "Hf": 0.59, "Tb": 0.0, "Ca": 0.01}, "threshold_shift_V": -0.627, "largest_force_left_eV_per_angstrom": 0.224, "dopants": {"Ca": {"effective_coordination_number": 4.99, "oxygen_bond_angstrom": 2.442, "share_of_its_oxygens_on_Si": 0.27, "share_of_its_oxygens_on_Hf": 0.73}, "Tb": {"effective_coordination_number": 5.25, "oxygen_bond_angstrom": 2.266, "share_of_its_oxygens_on_Si": 0.7, "share_of_its_oxygens_on_Hf": 0.43}}, "Si_O_Si_bridges": 38, "oxygens_on_one_Si": 20, "O_O_bonds": 0}, "structure_from_the_learned_potentials": {"cell_angstrom": [10.5, 10.5, 29.0], "elements": "Si O Si Si Si O O O O Si O O Si O O O O O Si O O Si O O Si Si O Si O Si O O O O Si O O Si O Si O O O Si Si O Si Si Si O Si O O O Si O O O O O O O O Si O O O O O Si O O O Hf Hf Hf Hf Hf Hf O Hf O Hf O O O O O Hf Hf O O O O Hf O O O Hf O O O O O Hf O O O O Hf Hf Hf Hf O O O O O O O O Hf O Hf O O O Hf O O O O Hf O O O O Hf O Hf O O Hf O Tb O O Ca O O O Tb O Tb O Tb Tb O O Tb O Ca O", "tags": "1111011000111011111000110010011000100100011110010011110001100100001101111212212111112121222112222111121212112122121122111121122111221122222212221111111111111111111", "positions_angstrom": [[9.219, 8.646, 12.027], [2.676, 9.18, 13.056], [5.422, 5.365, 16.973], [2.674, 7.871, 9.326], [8.864, 7.868, 6.369], [9.561, 10.259, 12.012], [2.205, 7.641, 10.839], [5.533, 2.681, 6.707], [7.373, 4.471, 6.067], [2.384, 2.802, 8.922], [9.008, 1.773, 17.12], [9.116, 4.081, 10.289], [5.292, 5.551, 11.815], [10.433, 10.126, 8.598], [3.517, 9.215, 9.092], [8.702, 1.127, 9.841], [8.5, 8.272, 10.606], [3.426, 2.083, 9.95], [7.573, 7.743, 9.346], [9.747, 3.645, 5.418], [7.304, 3.575, 8.511], [9.928, 2.061, 5.798], [5.151, 7.049, 12.292], [0.191, 8.053, 12.366], [4.35, 5.27, 8.827], [6.373, 3.944, 7.217], [2.305, 6.795, 13.417], [0.784, 9.171, 7.585], [3.167, 4.187, 8.707], [1.844, 7.964, 12.384], [10.152, 2.228, 11.76], [6.188, 0.344, 5.688], [8.029, 0.079, 7.533], [1.421, 7.861, 8.271], [0.051, 3.521, 10.801], [2.064, 2.247, 7.459], [4.922, 0.519, 8.041], [3.492, 0.95, 11.159], [10.311, 8.581, 6.448], [8.949, 4.845, 6.2], [3.718, 6.763, 8.906], [8.506, 7.314, 15.744], [8.247, 8.275, 13.28], [8.384, 4.722, 9.028], [4.991, 9.858, 9.224], [1.906, 10.106, 6.902], [2.13, 1.106, 6.326], [8.934, 1.179, 11.456], [5.07, 1.144, 6.54], [5.334, 5.141, 7.558], [7.844, 8.528, 14.871], [6.226, 8.622, 15.01], [7.646, 1.522, 12.337], [7.6, 6.094, 9.499], [7.746, 10.481, 5.928], [3.649, 1.097, 5.742], [9.071, 6.394, 5.694], [5.151, 5.073, 10.228], [4.074, 1.577, 12.563], [9.815, 1.931, 7.427], [0.899, 1.515, 5.327], [4.888, 0.138, 10.656], [9.45, 4.824, 7.756], [9.256, 0.728, 8.366], [8.181, 7.773, 7.854], [7.981, 8.925, 5.488], [4.254, 4.494, 12.532], [6.747, 4.887, 12.232], [8.751, 1.072, 5.21], [8.391, 2.002, 18.601], [6.212, 8.712, 9.281], [0.815, 4.66, 11.558], [5.062, 9.294, 18.921], [7.039, 9.093, 23.36], [5.374, 9.553, 16.749], [8.789, 6.509, 22.261], [5.286, 1.257, 22.259], [3.708, 5.233, 19.623], [5.287, 6.507, 22.262], [3.793, 8.748, 16.064], [6.956, 5.032, 19.698], [1.785, 1.009, 20.198], [5.007, 2.317, 18.512], [1.848, 6.018, 20.047], [1.786, 10.388, 23.73], [0.336, 3.462, 19.094], [0.042, 5.1, 21.782], [1.582, 2.58, 16.546], [0.038, 9.096, 23.361], [1.787, 6.507, 22.266], [0.034, 10.35, 21.777], [3.215, 3.424, 18.883], [3.525, 0.942, 18.113], [3.536, 10.345, 21.775], [0.038, 3.844, 23.363], [7.039, 2.37, 21.971], [1.785, 2.694, 23.786], [5.193, 0.979, 20.201], [10.176, 10.436, 16.277], [8.707, 3.665, 15.047], [8.697, 6.213, 20.004], [8.789, 7.945, 23.788], [8.657, 8.869, 19.767], [5.287, 10.386, 23.732], [6.91, 10.034, 19.569], [0.039, 7.626, 21.971], [4.132, 5.888, 17.784], [5.435, 3.698, 17.016], [8.786, 10.386, 23.736], [3.379, 10.135, 19.707], [8.789, 1.258, 22.261], [3.538, 9.093, 23.36], [0.057, 9.846, 19.574], [1.787, 7.947, 23.79], [7.15, 8.981, 17.738], [10.017, 1.313, 14.683], [7.04, 10.343, 21.775], [3.537, 7.62, 21.974], [8.345, 9.979, 15.391], [0.613, 0.481, 18.018], [6.885, 1.276, 18.422], [0.247, 3.183, 15.249], [0.037, 2.378, 21.968], [1.679, 2.187, 18.455], [10.156, 6.192, 17.81], [7.039, 7.62, 21.972], [8.785, 5.136, 23.733], [8.557, 7.517, 18.056], [10.006, 8.832, 17.619], [8.904, 1.013, 19.852], [5.288, 2.694, 23.785], [3.534, 5.093, 21.779], [0.048, 5.295, 19.527], [5.411, 3.787, 19.826], [7.035, 5.094, 21.777], [3.537, 2.371, 21.972], [5.286, 5.135, 23.735], [3.536, 3.842, 23.363], [8.789, 2.694, 23.789], [1.785, 1.259, 22.257], [5.353, 6.327, 20.201], [5.288, 7.945, 23.786], [7.038, 3.842, 23.361], [1.787, 5.137, 23.742], [1.142, 0.454, 13.274], [1.799, 8.926, 19.676], [0.762, 9.436, 15.056], [0.475, 7.1, 15.728], [8.143, 3.516, 19.095], [5.573, 0.87, 16.009], [2.014, 0.405, 11.282], [2.144, 4.633, 13.128], [6.821, 5.897, 17.8], [4.234, 7.843, 14.157], [1.756, 2.576, 13.916], [7.194, 4.974, 14.356], [7.677, 1.684, 15.039], [0.806, 5.025, 14.87], [5.458, 5.852, 15.429], [5.847, 2.756, 12.025], [0.92, 2.945, 9.575], [4.107, 2.211, 14.907], [6.134, 2.994, 14.155]]}, "structure_after_r2SCAN": {"cell_angstrom": [10.5, 10.5, 29.0], "elements": "Si O Si Si Si O O O O Si O O Si O O O O O Si O O Si O O Si Si O Si O Si O O O O Si O O Si O Si O O O Si Si O Si Si Si O Si O O O Si O O O O O O O O Si O O O O O Si O O O Hf Hf Hf Hf Hf Hf O Hf O Hf O O O O O Hf Hf O O O O Hf O O O Hf O O O O O Hf O O O O Hf Hf Hf Hf O O O O O O O O Hf O Hf O O O Hf O O O O Hf O O O O Hf O Hf O O Hf O Tb O O Ca O O O Tb O Tb O Tb Tb O O Tb O Ca O", "tags": "1111011000111011111000110010011000100100011110010011110001100100001101111212212111112121222112222111121212112122121122111121122111221122222212221111111111111111111", "positions_angstrom": [[9.11, 8.618, 11.941], [2.616, 9.059, 12.907], [5.084, 5.062, 16.666], [2.651, 7.843, 9.34], [8.864, 7.868, 6.369], [9.504, 10.216, 11.937], [2.121, 7.477, 10.809], [5.533, 2.681, 6.707], [7.373, 4.471, 6.067], [2.384, 2.802, 8.922], [8.848, 1.548, 16.91], [9.103, 4.083, 10.279], [5.324, 5.546, 11.732], [10.433, 10.126, 8.598], [3.481, 9.206, 9.15], [8.656, 1.136, 9.812], [8.445, 8.287, 10.508], [3.453, 2.078, 9.907], [7.511, 7.723, 9.3], [9.747, 3.645, 5.418], [7.304, 3.575, 8.511], [9.928, 2.061, 5.798], [5.14, 7.068, 12.073], [0.066, 8.001, 12.257], [4.35, 5.27, 8.827], [6.373, 3.944, 7.217], [2.069, 6.724, 13.434], [0.784, 9.171, 7.585], [3.167, 4.187, 8.707], [1.696, 7.861, 12.326], [10.12, 2.18, 11.713], [6.188, 0.344, 5.688], [8.029, 0.079, 7.533], [1.421, 7.861, 8.271], [0.02, 3.512, 10.813], [2.064, 2.247, 7.459], [4.922, 0.519, 8.041], [3.494, 0.927, 11.085], [10.311, 8.581, 6.448], [8.949, 4.845, 6.2], [3.718, 6.763, 8.906], [8.057, 7.062, 15.468], [8.059, 8.224, 13.107], [8.377, 4.723, 9.016], [4.966, 9.839, 9.204], [1.906, 10.106, 6.902], [2.13, 1.106, 6.326], [8.898, 1.149, 11.417], [5.07, 1.144, 6.54], [5.334, 5.141, 7.558], [7.598, 8.425, 14.68], [5.981, 8.647, 14.798], [7.606, 1.481, 12.291], [7.562, 6.078, 9.469], [7.746, 10.481, 5.928], [3.649, 1.097, 5.742], [9.071, 6.394, 5.694], [5.191, 4.987, 10.184], [4.035, 1.594, 12.482], [9.815, 1.931, 7.427], [0.899, 1.515, 5.327], [4.915, 0.14, 10.627], [9.45, 4.824, 7.756], [9.256, 0.728, 8.366], [8.181, 7.773, 7.854], [7.981, 8.925, 5.488], [4.258, 4.54, 12.476], [6.758, 4.901, 12.215], [8.751, 1.072, 5.21], [8.288, 1.717, 18.422], [6.154, 8.676, 9.216], [0.73, 4.619, 11.668], [4.9, 8.805, 18.722], [6.812, 8.624, 23.051], [5.026, 9.28, 16.628], [8.562, 6.04, 21.952], [5.06, 0.788, 21.95], [3.465, 4.72, 19.311], [5.06, 6.037, 21.954], [3.529, 8.3, 15.963], [6.735, 4.683, 19.373], [1.613, 0.536, 19.913], [4.825, 1.835, 18.034], [1.587, 5.485, 19.729], [1.559, 9.919, 23.421], [0.24, 3.066, 18.563], [-0.185, 4.631, 21.473], [1.325, 1.694, 16.215], [-0.188, 8.626, 23.052], [1.56, 6.038, 21.957], [-0.192, 9.88, 21.468], [3.065, 2.906, 18.515], [3.324, 0.342, 17.818], [3.309, 9.875, 21.466], [-0.189, 3.374, 23.054], [6.812, 1.901, 21.662], [1.559, 2.224, 23.478], [4.972, 0.538, 19.868], [10.094, 10.271, 16.02], [8.736, 3.552, 14.868], [8.461, 5.849, 19.73], [8.562, 7.475, 23.479], [8.461, 8.497, 19.42], [5.06, 9.916, 23.423], [6.735, 9.709, 19.275], [-0.188, 7.157, 21.662], [3.788, 5.523, 17.511], [5.041, 3.405, 16.597], [8.559, 9.917, 23.427], [3.19, 9.624, 19.44], [8.562, 0.789, 21.952], [3.311, 8.624, 23.05], [-0.148, 9.381, 19.359], [1.561, 7.478, 23.481], [6.92, 8.736, 17.431], [9.869, 1.16, 14.434], [6.813, 9.874, 21.466], [3.31, 7.15, 21.665], [8.239, 9.805, 15.211], [0.275, 0.081, 17.897], [6.771, 1.045, 18.258], [0.22, 2.986, 15.144], [-0.19, 1.908, 21.659], [1.527, 1.666, 18.175], [9.932, 5.845, 17.544], [6.812, 7.151, 21.663], [8.558, 4.666, 23.424], [8.386, 7.229, 17.659], [9.859, 8.442, 17.194], [8.731, 0.646, 19.641], [5.061, 2.224, 23.476], [3.307, 4.623, 21.47], [-0.258, 4.814, 19.196], [5.294, 3.354, 19.329], [6.808, 4.625, 21.468], [3.31, 1.901, 21.663], [5.059, 4.666, 23.426], [3.31, 3.373, 23.054], [8.562, 2.225, 23.48], [1.558, 0.79, 21.948], [5.086, 5.859, 19.896], [5.061, 7.476, 23.477], [6.811, 3.372, 23.052], [1.561, 4.667, 23.433], [1.105, 0.354, 13.133], [1.586, 8.44, 19.34], [0.757, 9.296, 14.875], [0.98, 7.028, 15.88], [8.167, 3.249, 18.953], [5.229, 0.732, 16.111], [2.025, 0.362, 11.155], [2.17, 4.548, 13.152], [6.533, 5.475, 17.449], [4.136, 7.643, 13.951], [1.654, 2.48, 13.758], [7.192, 4.959, 14.357], [7.671, 1.569, 14.813], [1.07, 4.773, 15.118], [5.167, 5.685, 15.168], [5.833, 2.759, 11.901], [0.941, 2.978, 9.607], [4.074, 2.159, 14.74], [6.109, 2.919, 14.033]]}, "notes_on_the_results": {"known_limit": "Where our DFT code holds a lanthanide's 4f shell in the core, it uses pslibrary's PAW files with an added f projector. That projector was set by agreement with VASP, so a repeat in VASP isn't wholly independent. "}, "run_times": ["melt and quench of 2 cells with the learned potential PET-MAD, 64 runs (163 atoms): 2,043 to 5,479 s each on 4 vCPUs (AMD EPYC, Intel Xeon).", "r²SCAN relaxation in our DFT code, 127 runs (163 atoms): 131 to 1,026 s each on 16 vCPUs (AMD EPYC, Intel Xeon).", "HSE06 single point in our DFT code, 4 runs (163 atoms): 568 to 912 s each on 16 vCPUs (AMD EPYC, Intel Xeon)."]}